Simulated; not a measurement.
{"formula": "Ta2Nb5Ir", "space_group": "I4/mmm", "property": "Bader charges", "method": {"name": "r²SCAN, with Bader's analysis of the density", "program": "our DFT code", "known_error": "In our tests on over 100 crystals, our DFT code's and VASP's mean charges of an element differed by 0.01 e in the median, and by about 0.3 e at most, in perchlorates, where our DFT code's match a calculation with all the electrons."}, "notes": ["Sites are numbered by element in the order of the structure's list, and are given only where an element's atoms differ by 0.05 e or more.", "A Bader charge is not an oxidation state: in a salt it's usually smaller, and in an alloy it also counts how the atoms share the space.", "Our own script averages the atoms' charges, and gives any maximum of the density on a bond between two like atoms of a non-metal or metalloid to those atoms.", "Electrons between the atoms, as in an electride, count as an atom's unless the density has a maximum there.", "The values leave out spin–orbit coupling."], "structure": {"cell": {"a": 4.595, "c": 13.155}, "sites": [["Ta", "4e", 0, 0, 0.2468], ["Nb", "2a", 0, 0, 0], ["Nb", "8g", 0, 0.5, 0.1228], ["Ir", "2b", 0, 0, 0.5]], "relaxed_in": "r²SCAN", "starting_structure": "a calculated one from the Alexandria database"}, "values": {"mean_charges_e": {"Ta": -0.06, "Nb": 0.42, "Ir": -1.97}, "charges_of_unlike_sites_e": {"Nb1": 0.26, "Nb2": 0.46}, "mean_basin_volumes_Å3": {"Ta": 18.2, "Nb": 15.9, "Ir": 23.2}}, "ground_state": {"method": "r²SCAN", "program": "our DFT code", "energy_above_hull_meV_per_atom": 21, "magnetic_order": "none"}, "run_times": {"this_property": ["Our DFT code, r²SCAN single point with Bader charges (8 atoms, 800 k-points): 35 s on 4 vCPUs (AMD EPYC)."]}}